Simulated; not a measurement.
{"formula": "LiErSn", "space_group": "P6_3mc", "property": "optical response and colour of a metal", "method": {"name": "r²SCAN", "program": "our DFT code", "known_error": "In our tests on 21 metals, its reflectance near 633 nm missed the measured one by 4 percentage points in the median, but by 19 to 28 in copper, TiN and AuAl₂, and in an earlier test by 38 in VN."}, "notes": ["The spectrum is that of independent particles, without local fields or spin–orbit coupling. The free electrons' damping isn't calculated, but taken as 0.1 eV. The transitions between bands are smeared by 0.1 eV, and their lifetimes, which would smooth peaks and dips, are left out.", "A reflectance is a flat surface's at normal incidence, and the colour is that of its mirror reflection in daylight. They and ε are means over polarisations. The film is free-standing and has that mean ε, and the sunlight is AM1.5G. The sphere is far smaller than the wavelength, and a value for a range is a mean over photon energy.", "The 4f electrons of Er are held in the core, so every transition from or to them is missing.", "The lowest plasmon is taken as the first energy at which ε₁ rises through zero with an ε₂ under 2, or under 5 if that zero is sharp. The strongest peak of energy loss can lie far higher. Over 8 eV ε₁ often grazes zero, so the plasmon can be many eV wide, and another zero could have counted. Its energy hasn't been tested against measurement.", "The remaining notes are on the crystal's structure and ground state.", "Er is calculated as trivalent, with its 4f electrons held in the core, so their moment and levels are left out. Its PAW file is pslibrary's, regenerated with an added f projector that was set by agreement with VASP.", "The ground state's values with spin–orbit coupling are our DFT code's without it, plus the changes that VASP finds in r²SCAN, since our DFT code can't add it with our PAW files that hold 4f electrons in the core."], "structure": {"cell": {"a": 9.275, "c": 7.241}, "sites": [["Li", "2b", "1/3", "2/3", 0], ["Li", "6c", 0.1668, 0.8332, 0.3854], ["Er", "2a", 0, 0, 0.1755], ["Er", "6c", 0.4886, 0.5114, 0.6815], ["Sn", "2b", "1/3", "2/3", 0.417], ["Sn", "6c", 0.1667, 0.8333, 0.9445]], "relaxed_in": "r²SCAN", "starting_structure": "a calculated one from the Materials Project"}, "values": {"unscreened_plasma_energy_of_free_electrons_eV": 1.96, "least_unscreened_plasma_energy_over_polarisations_eV": 1.76, "polarisation_of_plasmon_and_onset": "across c", "lowest_plasmon_eV": 13.5, "interband_onset_eV": null, "reflectance_percent": {"450 nm": 40, "550 nm": 50, "633 nm": 55, "650 nm": 54}, "permittivity_at_633_nm": {"ε1": 2.4, "ε2": 26}, "interband_ε2": {"0.5 eV": 15, "0.75 eV": 9.2, "1 eV": 14, "1.25 eV": 15, "1.5 eV": 19, "2 eV": 24, "3 eV": 10, "5 eV": 9.2}, "colour_CIELAB": {"L*": 76, "a*": 1, "b*": 11, "C*": 11}, "sunlight_absorbed_by_an_opaque_piece_percent": 53, "daylight_through_a_10_nm_film_percent": 27, "width_of_hyperbolic_range_eV": 0.0, "absorption_of_a_small_sphere_in_water_um2_per_um3": {"400 to 700 nm": 18, "700 to 1350 nm": 3.8}, "mean_interband_ε2_from_800_to_2500_nm": 14}, "ground_state": {"method": "r²SCAN", "program": "our DFT code", "energy_above_hull_meV_per_atom": 0, "magnetic_order_without_4f_moments": "none"}, "notes_on_the_results": {"notes": ["The free electrons' plasma energy is 1.96 eV (2.1 across c and 1.8 along c). The plasmon is given for light polarised across c, where the crystal conducts best. That polarisation's ε₁ first rises through zero at 0.61 eV, but with an ε₂ of 10 that is too damped to count as a plasmon. The lowest zero that is sharp, or has little loss, is the plasmon at 13.50 eV.", "Up to 8 eV, the mean ε₂ of the transitions between bands has local peaks of 26 at 1.8 eV and 11 at 4.4 eV. For light polarised across c, the ε₂ of the transitions between bands is already over 1 at 0.3 eV, the lowest energy that is looked at, so no onset is given. A clear window, in which it stays under 1 just above the plasmon, is looked for only where the plasmon lies under 5 eV.", "At 633 nm, by axis, ε is 2.1 + 18i across c and 3.2 + 40i along c. Depending on the polarisation, it reflects 50% across c and 63% along c, a contrast of 13 points.", "The absorption of a small sphere of it in water has no strong, clear peak between 0.5 and 5 eV, but rises to 54 μm² per μm³ by 5 eV. The sphere's plasmon needs ε₁ near −3.5 and a small ε₂.", "From 1.99 eV to 2.82 eV, ε₁ is negative for one polarisation and positive for another, and that is the widest of several such stretches. But to count as hyperbolic it has to be larger in size than ε₂ in both, and no such range is 0.05 eV wide. Within that stretch it comes nearest at 2.66 eV, where ε is 1.7 + 10i across c and −1.9 + 11i along c."]}, "run_times": {"this_property": ["Our DFT code, r²SCAN single point with independent-particle optics (24 atoms, 150 k-points, 304 bands, k·p interpolation between the k-points): 86 s on 16 vCPUs (AMD EPYC)."]}}